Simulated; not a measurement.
{"series": "CCHC* → CHC* + C* on Rh(211)", "what_changes": "the layer that covers the face", "about": "These values are gathered from the members' own records, and the series may have further members that aren't given here. A pair of members is compared in the methods that have both. The methods disagree on it if two put it in opposite orders, each by more than any stated margin, and it's otherwise too close to tell if one is within that margin. Signs are counted likewise. A percentage is null where the mean size is within the margin. Agreement between methods doesn't show that they're right.", "quantities": [{"quantity": "the top above the reactants, in eV", "methods_and_checks": ["Plane-wave PAW DFT. rev-vdW-DF2 made the structures and vibrations, from starts that learned potentials proposed, and r²SCAN+rVV10, optB88-vdW and RPBE are single points on those structures. optB88-vdW is close kin to rev-vdW-DF2, so their agreement shows little. RPBE has no dispersion, so it binds large fragments too weakly, to the slab and to each other. A star marks what is adsorbed. Energies are electronic, with no zero-point energy unless they say so. PET-MAD ran with D3 dispersion. A covered cell keeps its whole layer, and no barrier to getting through that is counted. Against 15 barriers of small molecules on Ru, Rh, Ir and NiAl, derived from measurements (three are those of functionals that match molecular beams, one of them RPBE), the mean absolute error was 0.41 eV (46% of the mean size) in rev-vdW-DF2, 0.50 (55%) in r²SCAN+rVV10, 0.35 (39%) in optB88-vdW and 0.16 (18%) in RPBE. On average rev-vdW-DF2 put the 7 from the gas 0.56 eV (77%) too low, the 5 splittings on the surface 0.29 eV (31%) too low and the 3 recombinations 0.28 eV (22%) too high. In rev-vdW-DF2, 29 differences between them of over 0.2 eV (0.87 on average) were 58% off, and 86% had the right sign. So rev-vdW-DF2 missed our pass mark (0.2 eV and 25%, with differences under 50% off and 85% right in sign). RPBE met it. Trends between faces are barely tested. No measured case had a halogen, a precursor or a large ligand, or was on Mo or a silicide. That check is of clean faces. Among spectators only two values were checked, water's binding among O on Ru and CO's barrier to burning among O on Rh (with 0.44 of a layer, against the measured 0.5), and the mean absolute error was 0.18 eV (20% of the mean size) in rev-vdW-DF2, 0.33 (37%) in r²SCAN+rVV10, 0.18 (21%) in optB88-vdW and 0.27 (30%) in RPBE. These are too few for a pass."], "members": [{"member": "none", "rev-vdW-DF2": 1.06, "r²SCAN+rVV10": 1.0, "optB88-vdW": 1.21, "RPBE": 1.16}, {"member": "O*, 21 in the cell, or 19.7 a nm²", "note": "Its own record lists doubts. ", "rev-vdW-DF2": 2.15, "r²SCAN+rVV10": 2.24, "optB88-vdW": 2.13, "RPBE": 2.14}], "agreement": {"margin": 0.05, "all methods but RPBE": {"on_each_member's_sign": {"agree": 2, "disagree": 0}, "on_each_pair's_order": {"agree": 1, "disagree": 0}}, "all methods": {"on_each_member's_sign": {"agree": 2, "disagree": 0}, "on_each_pair's_order": {"agree": 1, "disagree": 0}}, "r²SCAN+rVV10 against rev-vdW-DF2": {"on_each_member's_sign": {"agree": 2, "disagree": 0}, "on_each_pair's_order": {"agree": 1, "disagree": 0}, "mean_difference": 0.015, "mean_absolute_difference_as_percent_of_the_mean_size": 4.7, "mean_absolute_difference_in_changes_between_members_as_percent_of_their_mean_size": 13.8}, "optB88-vdW against rev-vdW-DF2": {"on_each_member's_sign": {"agree": 2, "disagree": 0}, "on_each_pair's_order": {"agree": 1, "disagree": 0}, "mean_difference": 0.065, "mean_absolute_difference_as_percent_of_the_mean_size": 5.3, "mean_absolute_difference_in_changes_between_members_as_percent_of_their_mean_size": 15.6}, "RPBE against rev-vdW-DF2": {"on_each_member's_sign": {"agree": 2, "disagree": 0}, "on_each_pair's_order": {"agree": 1, "disagree": 0}, "mean_difference": 0.045, "mean_absolute_difference_as_percent_of_the_mean_size": 3.4, "mean_absolute_difference_in_changes_between_members_as_percent_of_their_mean_size": 10.1}}}]}